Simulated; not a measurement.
{"formula": "SrAt2", "space_group": "P-3m1", "property": "refractive index and optical absorption", "method": {"name": "r²SCAN+rVV10 by independent particles, moved to HSE06's gap, without excitons, local fields, phonons or spin–orbit coupling", "program": "dft", "known_error": "In our tests on 54 crystals with direct gaps over 1.2 eV, it missed the refractive index measured below the gap by 3% on average, while Abbe numbers were about a quarter too high, and absorption near the edge was often only half the measured."}, "notes": ["Local fields would lower the index and the absorption most for light polarised perpendicular to its layers. In our tests on four layered semiconductors, that index less the one within the layers was 0.2 to 0.6 too high, so a large birefringence may be half the real one, and a small one many times too small or of the wrong sign. If p, d or f levels of At form a band edge, spin–orbit coupling mixes them, which can shrink the spread between polarisations.", "The onsets rest on HSE06's gap, which is too narrow in such halides, and leave out excitons, which lower a real edge and so take back part of that error. In our tests on five, that gap lay from 1.5 eV under the measured edge of absorption to 0.3 above it.", "The remaining notes are on the crystal's structure and ground state.", "Nearly all the compounds of At from which the hull is built are copies of like elements' compounds, so a missing competing phase is likelier than usual.", "Spin–orbit coupling, left out unless a result names it, is strong in At. In our r²SCAN tests it raised four astatides' formation energies by 0.2 eV per At atom, lowered KAtF₄'s by as much, and narrowed the astatides' gaps by up to 0.9 eV.", "The gap in r²SCAN+rVV10 is typically 20 to 30% too narrow, by our tests.", "With spin–orbit coupling a gap in r²SCAN+rVV10 is usually too narrow, so it needn't be nearer the real one than the gap without."], "caution": "Some of these results are doubtful; see the notes after them.", "structure": {"cell": {"a": 4.797, "c": 7.236}, "sites": [["Sr", "1a", 0, 0, 0], ["At", "2d", "1/3", "2/3", 0.2663]], "relaxed_in": "r²SCAN+rVV10", "starting_structure": "a guess, made by putting other elements into another crystal's structure, with its cell estimated from like compounds, by learned potentials and a fit to DFT's volumes"}, "values": {"refractive_index_at_long_wavelengths": 2.02, "electronic_permittivity": 4.08, "refractive_index_at_589_nm": 2.1, "birefringence_at_long_wavelengths": 0.005, "birefringence_at_589_nm": 0.005, "abbe_number": 18, "onset_of_direct_absorption_at_1_per_μm_eV": 3.9, "onset_above_band_gap_eV": 0.18, "onset_of_direct_absorption_at_10_per_μm_eV": 4.77, "direct_absorption_at_589_nm_per_μm": 0, "efficiency_of_an_ideal_solar_cell_0.5_μm_thick_by_direct_absorption_percent": 0.2}, "ground_state": {"method": "r²SCAN+rVV10", "program": "dft", "energy_above_hull_meV_per_atom": 0, "magnetic_order": "none"}, "notes_on_the_results": {"notes": ["Every transition is moved up by 0.31 eV, which makes the least direct gap 3.71 eV, as in HSE06. That is also its band gap.", "The transition across r²SCAN+rVV10's least direct gap, at Γ, is allowed: its Kane energy 2|p|²/m is 3.64 eV, as a mean over polarisations (0.00 across c and 11 along c).", "Some polarisation reaches 1 per μm at 3.74 eV, and at 4.00 eV all of them do, a spread of 0.26 eV. By axis, it is first reached at 4.00 eV across c and 3.74 eV along c.", "Up to 11 eV, the mean ε₂, smoothed by 0.1 eV, has peaks of 6.4 at 5.3 eV, 6.8 at 6.4 eV and 6.6 at 7.6 eV.", "Spin–orbit coupling, which is left out, narrows the least direct gap by 0.92 eV, and may move the onsets by as much. A solar cell's efficiency could be far from this one."]}, "run_times": {"this_property": ["HSE06 single point with band energies (3 atoms, 36 k-points, bands at 1 k-point): 12 s on 16 vCPUs (Intel Xeon).", "r²SCAN+rVV10 single point with independent-particle optics, 2 runs (3 atoms, 144 k-points): 21 s (1 k-point for the optics, 15 empty bands) and 4.2 min (30 empty bands, k·p interpolation between the k-points) on 4 vCPUs (Intel Xeon).", "Together these used 21 vCPU-minutes."]}}